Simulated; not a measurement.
{"formula": "RuAl4", "space_group": "Cm", "property": "optical response and colour of a metal", "method": {"name": "r²SCAN", "program": "dft", "known_error": "In our tests on 21 metals, its reflectance near 633 nm missed the measured one by 4 percentage points in the median, but by 19 to 28 in copper, TiN and AuAl₂, and in an earlier test by 38 in VN."}, "notes": ["The spectrum is that of independent particles, without local fields or spin–orbit coupling. The free electrons' damping isn't calculated, but taken as 0.1 eV. The transitions between bands are smeared by 0.1 eV, and their lifetimes, which would smooth peaks and dips, are left out.", "A reflectance is a flat surface's at normal incidence, and the colour is that of its mirror reflection in daylight. They and ε are means over polarisations. The film is free-standing and has that mean ε, and the sunlight is AM1.5G. The sphere is far smaller than the wavelength, and a value for a range is a mean over photon energy. The dip is the lowest clear local minimum from 390 to 750 nm, and its place is only rough.", "The lowest plasmon is taken as the first energy at which ε₁ rises through zero with an ε₂ under 2, or under 5 if that zero is sharp. The strongest peak of energy loss can lie far higher. Over 8 eV ε₁ often grazes zero, so the plasmon can be many eV wide, and another zero could have counted. Its energy hasn't been tested against measurement."], "structure": {"cell": {"a": 5.109, "b": 17.679, "c": 5.03, "beta": 100.52}, "sites": [["Ru", "2a", 0, 0, 0], ["Ru", "4b", 0.1458, 0.3574, 0.6659], ["Al", "2a", 0.493, 0, 0.8556], ["Al", "2a", 0.8385, 0, 0.4851], ["Al", "4b", 0.1543, 0.1195, 0.7792], ["Al", "4b", 0.2798, 0.228, 0.3994], ["Al", "4b", 0.3095, 0.3727, 0.1887], ["Al", "4b", 0.3295, 0.0739, 0.3202], ["Al", "4b", 0.4559, 0.2481, 0.9237]], "relaxed_in": "r²SCAN", "starting_structure": "a guess, made by putting other elements into another crystal's structure, and relaxing or resizing it with learned potentials"}, "values": {"unscreened_plasma_energy_of_free_electrons_eV": 2.93, "least_unscreened_plasma_energy_over_polarisations_eV": 2.69, "polarisation_of_plasmon_and_onset": "in the direction in which the crystal conducts best", "lowest_plasmon_eV": 18.54, "interband_onset_eV": null, "reflectance_percent": {"450 nm": 51, "550 nm": 50, "633 nm": 48, "650 nm": 47}, "permittivity_at_633_nm": {"ε1": 12, "ε2": 19}, "dip_in_reflectance": {"wavelength_nm": 670, "reflectance_percent": 46}, "interband_ε2": {"0.5 eV": 54, "0.75 eV": 39, "1 eV": 30, "1.25 eV": 27, "1.5 eV": 21, "2 eV": 20, "3 eV": 22, "5 eV": 14}, "colour_CIELAB": {"L*": 76, "a*": 0, "b*": -1, "C*": 1}, "sunlight_absorbed_by_an_opaque_piece_percent": 47, "daylight_through_a_10_nm_film_percent": 21, "width_of_hyperbolic_range_eV": 0.0, "absorption_of_a_small_sphere_in_water_um2_per_um3": {"400 to 700 nm": 9.4, "700 to 1350 nm": 5.3}, "mean_interband_ε2_from_800_to_2500_nm": 32}, "ground_state": {"method": "r²SCAN", "program": "dft", "energy_above_hull_meV_per_atom": 47, "magnetic_order": "none"}, "notes_on_the_results": {"notes": ["The free electrons' plasma energy is 2.93 eV (3.3 at 42° from c, 2.8 along b and 2.7 at 32° from a). The plasmon is given for light polarised in the direction in which the crystal conducts best. That polarisation's ε₁ first rises through zero at 0.65 eV, but with an ε₂ of 43 that is too damped to count as a plasmon. The lowest zero that is sharp, or has little loss, is the plasmon at 18.54 eV.", "Up to 8 eV, the mean ε₂ of the transitions between bands has a local peak of 22 at 2.9 eV. For light polarised in the direction in which the crystal conducts best, the ε₂ of the transitions between bands is already over 1 at 0.3 eV, the lowest energy that is looked at, so no onset is given. A clear window, in which it stays under 1 just above the plasmon, is looked for only where the plasmon lies under 5 eV.", "At 633 nm, depending on the polarisation, the reflectance runs from 46 to 50%, a contrast of 4 points.", "The absorption of a small sphere of it in water has no strong, clear peak between 0.5 and 5 eV, but rises to 38 μm² per μm³ by 5 eV. The sphere's plasmon needs ε₁ near −3.5 and a small ε₂.", "From 3.77 eV to 4.05 eV, ε₁ is negative for one polarisation and positive for another, and that is the widest of several such stretches. But to count as hyperbolic it has to be larger in size than ε₂ in both, and no such range is 0.05 eV wide. Within that stretch it comes nearest at 3.94 eV, where ε is −1.2 + 20i at 26° from c and 1.3 + 21i along b."]}, "run_times": {"this_property": ["r²SCAN single point with independent-particle optics (15 atoms, 320 k-points, 160-point k-mesh for the optics, 128 bands, k·p interpolation between the k-points): 46 s on 16 vCPUs (AMD EPYC)."]}}